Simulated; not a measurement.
{"formula": "MgTi5Ir6", "space_group": "Immm", "property": "Mössbauer parameters", "of": {"nucleus": "193Ir"}, "method": {"name": "r²SCAN", "program": "dft", "known_error": "These runs use's own PAW data, which differ from the ground state's."}, "notes": ["Spin–orbit coupling is left out, which can move the gradients at and beside Ir. In our tests it moved some heavy elements' by next to nothing, and Bi's in Bi₂Se₃ by over half."], "values": {"sites": {"Ir1": {"isomer_shift_mm_per_s": 1.15, "quadrupole_splitting_mm_per_s": 1.24, "Vzz_1e21_V_per_m2": 7.59, "asymmetry": 0.62, "Vzz_axis": "along b"}, "Ir2": {"isomer_shift_mm_per_s": 1.2, "quadrupole_splitting_mm_per_s": 1.39, "Vzz_1e21_V_per_m2": 8.92, "asymmetry": 0.25, "Vzz_axis": "along b"}}, "mean_isomer_shift_mm_per_s": 1.18}, "structure": {"cell": {"a": 4.189, "b": 6.823, "c": 12.502}, "sites": [["Mg", "2a", 0, 0, 0], ["Ti", "2d", 0.5, 0, 0.5], ["Ti", "4i", 0, 0, 0.3273], ["Ti", "4j", 0.5, 0, 0.1585], ["Ir", "4h", 0, 0.2339, 0.5], ["Ir", "8l", 0, 0.26, 0.1691]], "relaxed_in": "r²SCAN", "starting_structure": "a calculated one from the Alexandria database"}, "ground_state": {"method": "r²SCAN", "program": "dft", "energy_above_hull_meV_per_atom": 31, "magnetic_order": "none"}, "notes_on_the_results": {"notes": ["The parameters are for atoms at rest. Velocities are for the γ ray of 73 keV. The splitting has the sign of eQVzz, for the ground level's tabulated quadrupole moment Q of +751 mb (Stone, IAEA, INDC(NDS)-0833, 2021). A site's number counts its element's sites in the structure's order.", "By Löwdin's projections in the DFT code, Ir1's d orbitals hold 8.09 electrons, and dxy + dx²−y² − (dxz + dyz)/2 − dz² is −0.12, with z along the axis of Vzz; Ir2's d orbitals hold 8.05 electrons, and dxy + dx²−y² − (dxz + dyz)/2 − dz² is −0.10, with z along the axis of Vzz. These counts move charge from anions to cations, so they compare only between sites with like neighbours, and to about 0.03 electron. A positive imbalance makes Vzz more positive, but uneven p orbitals, which aren't counted, often outweigh it.", "The isomer shift is against Ir metal, from the density at the nucleus by a straight line that is fitted to the measured shifts of 7 sites. So few sites make the known error itself unsure, and five of them are complex ions, which we calculated in salts of our own choice."]}, "run_times": {"this_property": ["r²SCAN single point with electric field gradients (12 atoms, 1,080 k-points): 72 s on 4 vCPUs (Intel Xeon).", "r²SCAN single point with electric field gradients on a coarser k-mesh as a check (12 atoms, 480 k-points): 56 s on 4 vCPUs (Intel Xeon).", "r²SCAN single point (12 atoms, 480 k-points): 71 s on 4 vCPUs (Intel Xeon).", "Together these used 13 vCPU-minutes."]}}